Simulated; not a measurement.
{"series": "Ions by the loss of Cl from CClBrX2, in the gas", "what_changes": "the ligand X", "about": "These values are gathered from the members' own records, and the series may have further members that aren't given here. A pair of members is compared in the methods that have both. The methods disagree on it if two put it in opposite orders, each by more than any stated margin, and it's otherwise too close to tell if one is within that margin. Signs are counted likewise. A percentage is null where the mean size is within the margin. Agreement between methods doesn't show that they're right.", "quantities": [{"quantity": "the threshold at 0 K of dissociative attachment, with the electron on what is lost, in eV", "methods_and_checks": ["A threshold is the least energy that an electron has to bring for the parts at rest, with no barrier or resonance calculated, and a negative one means that the step gives out energy. Single points in PySCF, in a triple-zeta basis with diffuse functions (quadruple zeta for CCSD(T)), on ωB97X-D3(BJ) structures, with a shared spin–orbit shift and, unless the value is vertical, zero-point energy. A member may never have been made. Each ion has the lowest form that any start reached. Other isomers weren't searched for, and may lie lower. Thresholds of attachment aren't checked against measurements."], "members": [{"member": "e⁻ + CH2ClBr → CH2Br + Cl⁻ (X = H)", "ωB97M-V": -0.19, "PBE0-D3(BJ)": -0.18, "r²SCAN-D4": -0.35, "B2GP-PLYP-D3(BJ)": -0.22, "CCSD(T)": -0.19}, {"member": "e⁻ + CF2ClBr → CF2Br + Cl⁻ (X = F)", "ωB97M-V": -0.1, "PBE0-D3(BJ)": -0.18, "r²SCAN-D4": -0.28, "B2GP-PLYP-D3(BJ)": -0.2, "CCSD(T)": -0.11}, {"member": "e⁻ + CClBrI2 → CBrI2 + Cl⁻ (X = I)", "ωB97M-V": -0.7, "PBE0-D3(BJ)": -0.78, "r²SCAN-D4": -0.93, "B2GP-PLYP-D3(BJ)": -0.71, "CCSD(T)": -0.72}], "agreement": {"margin": 0.05, "all methods": {"on_each_member's_sign": {"agree": 3, "disagree": 0}, "on_each_pair's_order": {"agree": 2, "disagree": 0, "too_close_to_tell": 1}}, "PBE0-D3(BJ) against ωB97M-V": {"on_each_member's_sign": {"agree": 3, "disagree": 0}, "on_each_pair's_order": {"agree": 2, "disagree": 0, "too_close_to_tell": 1}, "mean_difference": -0.05, "mean_absolute_difference_as_percent_of_the_mean_size": 17.2, "mean_absolute_difference_in_changes_between_members_as_percent_of_their_mean_size": 15.0}, "r²SCAN-D4 against ωB97M-V": {"on_each_member's_sign": {"agree": 3, "disagree": 0}, "on_each_pair's_order": {"agree": 3, "disagree": 0}, "mean_difference": -0.19, "mean_absolute_difference_as_percent_of_the_mean_size": 57.6, "mean_absolute_difference_in_changes_between_members_as_percent_of_their_mean_size": 11.7}, "B2GP-PLYP-D3(BJ) against ωB97M-V": {"on_each_member's_sign": {"agree": 3, "disagree": 0}, "on_each_pair's_order": {"agree": 2, "disagree": 0, "too_close_to_tell": 1}, "mean_difference": -0.0467, "mean_absolute_difference_as_percent_of_the_mean_size": 14.1, "mean_absolute_difference_in_changes_between_members_as_percent_of_their_mean_size": 15.0}, "CCSD(T) against ωB97M-V": {"on_each_member's_sign": {"agree": 3, "disagree": 0}, "on_each_pair's_order": {"agree": 3, "disagree": 0}, "mean_difference": -0.01, "mean_absolute_difference_as_percent_of_the_mean_size": 3.0, "mean_absolute_difference_in_changes_between_members_as_percent_of_their_mean_size": 3.3}}}, {"quantity": "the threshold at 0 K of dissociative ionisation, in eV", "methods_and_checks": ["A threshold is the least energy that an electron has to bring for the parts at rest, with no barrier or resonance calculated, and a negative one means that the step gives out energy. Single points in PySCF, in a triple-zeta basis with diffuse functions (quadruple zeta for CCSD(T)), on ωB97X-D3(BJ) structures, with a shared spin–orbit shift and, unless the value is vertical, zero-point energy. A member may never have been made. Each ion has the lowest form that any start reached. Other isomers weren't searched for, and may lie lower. The check that follows covers only the members that are marked as within it. On 16 measured thresholds of dissociative ionisation (of halomethanes, three hydrides and three carbonyls), ωB97M-V is off by a mean of 0.25 eV (2.1%), which passes the limit of 3% that was set beforehand, as do its trends."], "members": [{"member": "e⁻ + CH2ClBr → CH2Br⁺ + Cl + 2 e⁻ (X = H)", "note": "It's within the check.", "ωB97M-V": 11.96, "PBE0-D3(BJ)": 12.05, "r²SCAN-D4": 12.01, "B2GP-PLYP-D3(BJ)": 11.86, "CCSD(T)": 11.9}, {"member": "e⁻ + CF2ClBr → CF2Br⁺ + Cl + 2 e⁻ (X = F)", "note": "It's within the check.", "ωB97M-V": 11.75, "PBE0-D3(BJ)": 11.75, "r²SCAN-D4": 11.72, "B2GP-PLYP-D3(BJ)": 11.67, "CCSD(T)": 11.78}, {"member": "e⁻ + CClBrI2 → CBrI2⁺ + Cl + 2 e⁻ (X = I)", "note": "It's within the check.", "ωB97M-V": 10.48, "PBE0-D3(BJ)": 10.33, "r²SCAN-D4": 10.18, "B2GP-PLYP-D3(BJ)": 10.26, "CCSD(T)": 10.37}], "agreement": {"margin": 0.05, "all methods": {"on_each_member's_sign": {"agree": 3, "disagree": 0}, "on_each_pair's_order": {"agree": 3, "disagree": 0}}, "PBE0-D3(BJ) against ωB97M-V": {"on_each_member's_sign": {"agree": 3, "disagree": 0}, "on_each_pair's_order": {"agree": 3, "disagree": 0}, "mean_difference": -0.02, "mean_absolute_difference_as_percent_of_the_mean_size": 0.7, "mean_absolute_difference_in_changes_between_members_as_percent_of_their_mean_size": 16.2}, "r²SCAN-D4 against ωB97M-V": {"on_each_member's_sign": {"agree": 3, "disagree": 0}, "on_each_pair's_order": {"agree": 3, "disagree": 0}, "mean_difference": -0.0933, "mean_absolute_difference_as_percent_of_the_mean_size": 1.1, "mean_absolute_difference_in_changes_between_members_as_percent_of_their_mean_size": 23.6}, "B2GP-PLYP-D3(BJ) against ωB97M-V": {"on_each_member's_sign": {"agree": 3, "disagree": 0}, "on_each_pair's_order": {"agree": 3, "disagree": 0}, "mean_difference": -0.133, "mean_absolute_difference_as_percent_of_the_mean_size": 1.2, "mean_absolute_difference_in_changes_between_members_as_percent_of_their_mean_size": 9.5}, "CCSD(T) against ωB97M-V": {"on_each_member's_sign": {"agree": 3, "disagree": 0}, "on_each_pair's_order": {"agree": 3, "disagree": 0}, "mean_difference": -0.0467, "mean_absolute_difference_as_percent_of_the_mean_size": 0.6, "mean_absolute_difference_in_changes_between_members_as_percent_of_their_mean_size": 9.5}}}, {"quantity": "the threshold at 0 K of dissociative attachment, with the electron on what remains, in eV", "methods_and_checks": ["A threshold is the least energy that an electron has to bring for the parts at rest, with no barrier or resonance calculated, and a negative one means that the step gives out energy. Single points in PySCF, in a triple-zeta basis with diffuse functions (quadruple zeta for CCSD(T)), on ωB97X-D3(BJ) structures, with a shared spin–orbit shift and, unless the value is vertical, zero-point energy. A member may never have been made. Each ion has the lowest form that any start reached. Other isomers weren't searched for, and may lie lower. Thresholds of attachment aren't checked against measurements."], "members": [{"member": "e⁻ + CH2ClBr → CH2Br⁻ + Cl (X = H)", "ωB97M-V": 2.5, "PBE0-D3(BJ)": 2.61, "r²SCAN-D4": 2.52, "B2GP-PLYP-D3(BJ)": 2.49, "CCSD(T)": 2.43}, {"member": "e⁻ + CF2ClBr → CF2Br⁻ + Cl (X = F)", "ωB97M-V": 1.15, "PBE0-D3(BJ)": 1.3, "r²SCAN-D4": 1.17, "B2GP-PLYP-D3(BJ)": 1.12, "CCSD(T)": 1.12}, {"member": "e⁻ + CClBrI2 → CBrI2⁻ + Cl (X = I)", "ωB97M-V": 0.54, "PBE0-D3(BJ)": 0.47, "r²SCAN-D4": 0.28, "B2GP-PLYP-D3(BJ)": 0.46, "CCSD(T)": 0.36}], "agreement": {"margin": 0.05, "all methods": {"on_each_member's_sign": {"agree": 3, "disagree": 0}, "on_each_pair's_order": {"agree": 3, "disagree": 0}}, "PBE0-D3(BJ) against ωB97M-V": {"on_each_member's_sign": {"agree": 3, "disagree": 0}, "on_each_pair's_order": {"agree": 3, "disagree": 0}, "mean_difference": 0.0633, "mean_absolute_difference_as_percent_of_the_mean_size": 7.9, "mean_absolute_difference_in_changes_between_members_as_percent_of_their_mean_size": 11.2}, "r²SCAN-D4 against ωB97M-V": {"on_each_member's_sign": {"agree": 3, "disagree": 0}, "on_each_pair's_order": {"agree": 3, "disagree": 0}, "mean_difference": -0.0733, "mean_absolute_difference_as_percent_of_the_mean_size": 7.2, "mean_absolute_difference_in_changes_between_members_as_percent_of_their_mean_size": 14.3}, "B2GP-PLYP-D3(BJ) against ωB97M-V": {"on_each_member's_sign": {"agree": 3, "disagree": 0}, "on_each_pair's_order": {"agree": 3, "disagree": 0}, "mean_difference": -0.04, "mean_absolute_difference_as_percent_of_the_mean_size": 2.9, "mean_absolute_difference_in_changes_between_members_as_percent_of_their_mean_size": 3.6}, "CCSD(T) against ωB97M-V": {"on_each_member's_sign": {"agree": 3, "disagree": 0}, "on_each_pair's_order": {"agree": 3, "disagree": 0}, "mean_difference": -0.0933, "mean_absolute_difference_as_percent_of_the_mean_size": 6.7, "mean_absolute_difference_in_changes_between_members_as_percent_of_their_mean_size": 7.7}}}]}